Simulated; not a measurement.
{"formula": "Sc6MgCu5", "space_group": "Cmmm", "property": "Bader charges", "method": {"name": "r²SCAN, with Bader's analysis of the density", "program": "our DFT code", "known_error": "In our tests on over 100 crystals, our DFT code's and VASP's mean charges of an element differed by 0.01 e in the median, and by about 0.3 e at most, in perchlorates, where our DFT code's match a calculation with all the electrons."}, "notes": ["Sites are numbered by element in the order of the structure's list, and are given only where an element's atoms differ by 0.05 e or more.", "A Bader charge is not an oxidation state: in a salt it's usually smaller, and in an alloy it also counts how the atoms share the space.", "Our own script averages the atoms' charges, and gives any maximum of the density on a bond between two like atoms of a non-metal or metalloid to those atoms.", "Electrons between the atoms, as in an electride, count as an atom's unless the density has a maximum there."], "structure": {"cell": {"a": 4.636, "b": 13.983, "c": 6.598}, "sites": [["Sc", "4k", 0, 0, 0.2668], ["Sc", "8n", 0, 0.3271, 0.2547], ["Mg", "2b", 0.5, 0, 0], ["Cu", "2c", 0.5, 0, 0.5], ["Cu", "4i", 0, 0.1528, 0], ["Cu", "4j", 0, 0.1666, 0.5]], "relaxed_in": "r²SCAN", "starting_structure": "a calculated one from the Alexandria database"}, "values": {"mean_charges_e": {"Sc": 1.42, "Mg": 1.11, "Cu": -1.92}, "charges_of_unlike_sites_e": {"Cu1": -2.1, "Cu2": -2.19, "Cu3": -1.56}, "mean_basin_volumes_Å3": {"Sc": 12.4, "Mg": 8.8, "Cu": 26.1}}, "ground_state": {"method": "r²SCAN", "program": "our DFT code", "energy_above_hull_meV_per_atom": 37, "magnetic_order": "none"}, "run_times": {"this_property": ["Our DFT code, r²SCAN single point with Bader charges (12 atoms, 432 k-points): 23 s on 16 vCPUs (AMD EPYC)."]}}